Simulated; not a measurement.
{"formula": "Cs2Mn(SO4)2·6H2O", "space_group": "P2_1/c", "property": "surface energy and band edges", "of": {"face": "(0 1 0)", "termination": "O, with OH at 0.65 Å beneath it as cut"}, "method": {"name": "r²SCAN+U (U = 1.7 eV on Mn) on a slab, with HSE06 for the band edges that are marked so", "program": "dft", "known_error": "Magnets with a gap are untested, and on ten faces of other crystals ionisation energies were on average 0.8 eV too low in r²SCAN and 0.4 eV off in HSE06, and up to 1.7 and 1.1 too low. No slab in those tests had a U."}, "notes": ["The slab was started in the crystal's magnetic order, and no other was tried at the face.", "The band edges are the crystal's own, and leave out the face's states in the gap.", "The moments are sizes, for each element's outermost atoms, however deep those lie. Each is within a sphere whose radius is about 0.4 of its atom's shortest bond, so a change in that bond at the face changes the value by that alone.", "The cut breaks 7.0 Cs–O (3.14 to 3.40 Å) bonds per nm², besides 7.0 H···O (1.70 to 1.74 Å) hydrogen bonds, for the two new faces together.", "With a U, the d or f electrons at a face may have several states, and no other was sought.", "The slab is bare and stoichiometric. A learned potential (PET-OMat) chose its cut and starting positions, from which r²SCAN+U relaxed it, with its middle held. A reconstruction may have been missed.", "The remaining notes are on the crystal's structure and ground state.", "In our tests on oxides of divalent Mn or Ni, the gap in r²SCAN with a U was mostly too narrow, by up to 1.8 eV.", "r²SCAN+U can choose the wrong magnetic order, or give one to a crystal that really has none."], "caution": "Some of these results are doubtful; see the notes after them.", "values": {"surface_energy_J_per_m2": 0.31, "ionisation_energy_eV": 5.69, "electron_affinity_eV": 1.38, "ionisation_energy_hse06_eV": 6.46, "electron_affinity_hse06_eV": 1.03, "gap_at_face_eV": 4.19, "empty_surface_states_below_conduction_bottom_eV": 0.12, "tensile_surface_stress_averaged_over_directions_N_per_m": 0.3, "outer_atoms_move_out_from_slab_middle_A": {"O": -0.03}, "moment_within_spheres_of_topmost_atoms_μB": {"Mn": 4.29}, "their_moment_within_spheres_in_the_crystal_μB": {"Mn": 4.29}}, "structure": {"cell": {"a": 6.389, "b": 12.954, "c": 9.385, "beta": 107.09}, "sites": [["Cs", "4e", 0.3546, 0.1439, 0.6327], ["Mn", "2a", 0, 0, 0], ["H", "4e", 0.025, 0.6869, 0.6576], ["H", "4e", 0.0796, 0.6012, 0.7814], ["H", "4e", 0.0897, 0.1314, 0.2425], ["H", "4e", 0.3209, 0.1026, 0.2188], ["H", "4e", 0.3182, 0.6439, 0.5206], ["H", "4e", 0.3444, 0.5659, 0.4015], ["S", "4e", 0.2615, 0.6442, 0.1023], ["O", "4e", 0.0008, 0.1139, 0.8237], ["O", "4e", 0.0614, 0.681, 0.1374], ["O", "4e", 0.1647, 0.1148, 0.1682], ["O", "4e", 0.2012, 0.5783, 0.968], ["O", "4e", 0.3041, 0.5702, 0.4944], ["O", "4e", 0.3983, 0.5825, 0.2299], ["O", "4e", 0.3917, 0.7339, 0.0797]], "relaxed_in": "r²SCAN+U (U = 1.7 eV on Mn)", "starting_structure": "a measured one from the Crystallography Open Database", "slab": {"atoms": 124, "thickness_A": 25.9, "surface_cell": {"a": 6.39, "b": 9.38, "gamma": 107.1}}}, "ground_state": {"method": "r²SCAN+U", "program": "dft", "energy_above_hull_meV_per_atom": 0, "magnetic_order": "ferromagnetic", "kind_of_order_is_decided_in_this_method": false}, "notes_on_the_results": {"notes": ["The lowest of the face's empty states lies only 1.50 eV under the vacuum level, and so may reach well outside the face.", "The remaining notes are on the crystal's structure and ground state.", "The magnetic order is undecided, since the lowest states are too close to rank with confidence.", "The gap depends on the order: in r²SCAN+U and on the same k-points, another state, with opposed spins and no net moment, has a gap that is 0.07 eV wider."]}, "run_times": {"this_property": ["The learned potential PET-OMat, first guess at the structure, which DFT may not use (62 atoms): 19 s on 4 vCPUs (Intel Xeon).", "The learned potential PET-OMat, screening and relaxations of candidate slabs, 5 runs: from 8 s (at most 96 atoms) to 21 min (at most 200 atoms, 13 faces) on 16 vCPUs (Intel Xeon), summing to 30 min.", "r²SCAN+U relaxation in a fixed cell, 5 runs (spin-polarised, cell with vacuum): from 1.8 min (62 atoms, 6 k-points, 9 steps) to 12 min (310 atoms, 4 k-points, 6 steps) on 16 vCPUs (Intel Xeon), summing to 34 min.", "r²SCAN+U single point, 10 runs (spin-polarised): from 19 s (62 atoms, 24 k-points) to 7.8 min (310 atoms, 4 k-points, cell with vacuum) on 16 vCPUs, summing to 21 min.", "r²SCAN+U single point with band energies, 4 runs (spin-polarised): from 24 s (62 atoms, 8 k-points, bands at 1 k-point) to 19 min (310 atoms, 4 k-points, bands at 12 k-points, cell with vacuum) on 16 vCPUs (Intel Xeon), summing to 26 min.", "HSE06 single point (62 atoms, 8 k-points, spin-polarised): 37 s on 32 vCPUs (Intel Xeon).", "HSE06 single point, 2 runs (spin-polarised, cell with vacuum): 2.5 min (62 atoms, 4 k-points) and 7.0 min (186 atoms, 1 k-point) on 16 vCPUs (Intel Xeon).", "Together these used 32 vCPU-hours.", "These runs were for 3 cuts of its faces together."]}}